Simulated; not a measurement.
{"formula": "AgMg2GaS4", "space_group": "I-42m", "property": "point defect", "of": {"defect": "Mg on Ag's site"}, "method": {"name": "HSE06 supercell at one k-point, with the atoms held where r²SCAN left them after a search in PBEsol, and corrected for its size", "program": "VASP 6.6.1, with our DFT code for the band gap and the permittivities, and pydefect 0.10.1 for the correction", "known_error": "This sort of defect wasn't checked systematically, but donors' levels deeper than 0.1 eV were 0.3 eV from measured ones on average, and anion vacancies' 0.5 eV."}, "notes": ["Charges from +1 to −1 were calculated, in a supercell of 48 atoms whose images lie 10.5 Å apart. There, at one mean-value k-point, away from Γ, VASP relaxed ten defect structures with PBEsol, and then, with r²SCAN, the best at each charge that the defect held. A relaxation stops, often at its first step in the second functional, once it is predicted to gain under 4 meV more in the first or 8 meV in the second, and that gain is counted. One that runs out of steps may have up to 50 meV left. The size correction (after Kumagai and Oba) uses a static permittivity of 7.3.", "Only the nearest neighbours are listed, so longer bonds may be left out.", "The remaining notes are on the crystal's structure and ground state.", "r²SCAN puts Cu's and Ag's filled d levels too high, so such a compound's gap is typically 0.6 to 1.1 eV too narrow, and can close."], "caution": "Some of these results are doubtful; see the notes after them.", "values": {"host_band_gap_eV": 3.27, "stable_charges": [1, 0], "further_charges_may_be_stable": true, "transition_levels": [{"charges": "+1/0", "above_valence_band_eV": 3.2, "below_conduction_band_eV": 0.06, "kind": "shallow donor"}]}, "structure": {"cell": {"a": 5.737, "c": 10.749}, "sites": [["Ag", "2a", 0, 0, 0], ["Mg", "4d", 0, 0.5, 0.25], ["Ga", "2b", 0, 0, 0.5], ["S", "8i", 0.2285, 0.2285, 0.3763]], "relaxed_in": "r²SCAN", "starting_structure": "a calculated one from the Alexandria database"}, "ground_state": {"method": "r²SCAN", "program": "our DFT code", "energy_above_hull_meV_per_atom": 12, "magnetic_order": "none"}, "notes_on_the_results": {"notes": ["VASP then ran HSE06 on three of the defect's structures and on the perfect cell, with the atoms held. Those are the states that were stable in r²SCAN or might become so, and the hybrid hasn't tested any other charge. The valence-band top is the perfect cell's highest level, moved by r²SCAN's step from its k-point to the true top, and the gap of 3.3 eV is HSE06's by our DFT code.", "As the Fermi level rises through the gap, the defect's charge goes from +1 to 0. (+1/0) is shallow: no deeper state of its electron was found, and a hydrogen-like model with a calculated band mass of 0.25 free-electron masses binds it by roughly 0.064 eV. No negative state was found to be stable in the gap (but no starting structure put a second electron into the first one's distortion).", "Counting from the valence-band top, the study from r²SCAN's energies, in the same gap, has (+1/0) at 3.09 eV. That study's energy at a charge of 0 isn't plain r²SCAN's, whose self-interaction tends to spread a carrier. The trapped electron's energy is taken from its orbital, as calculated in the same structure without that carrier. Not all of that study's levels are settled.", "At a charge of +1, it has 4 S at 2.47 Å, where Ag had 4 S at 2.57 Å.", "At a charge of −1 the extra electrons spread widely from each of the search's usual starting structures that settled in PBEsol, whose conduction band lies too low. So three distorted starting structures were relaxed again at a k-point where that band lies 0.47 eV higher. The lowest structure that kept those electrons localised was relaxed in r²SCAN at the usual k-point, and kept them there too.", "A shallow level's depth isn't the hybrid's own, since the model takes its mass and permittivity from the study in r²SCAN. HSE06 often makes so wide a gap too narrow, by a few tenths of an eV or, in the widest, by over 2 eV, so levels may lie further from one edge or both than is given, and one just inside the true gap may be missed."]}, "run_times": {"this_property": ["Our DFT code, r²SCAN single point (8 atoms, 75 k-points): 8 s on 4 vCPUs (Intel Xeon Platinum 8488C).", "Our DFT code, HSE06 single point with band energies (8 atoms, 75 k-points, bands at 1 k-point): 30 s on 16 vCPUs (AMD EPYC).", "Our DFT code, r²SCAN single point with band energies (8 atoms, 5×5×5 k-mesh, bands at 4 k-points): 5 s on 4 vCPUs (Intel Xeon 6975P-C).", "Our DFT code, r²SCAN DFPT Γ-point phonons, permittivity and Born charges with their ground state (8 atoms, 5×5×5 k-mesh, further k-points of its own for the field's response): 43 s on 4 vCPUs (AMD EPYC 9R45).", "pydefect, finite-size charge corrections, 15 runs: 2 to 6 s each on 4 vCPUs, summing to 44 s.", "Its runs, timed or not, include those on the perfect crystal, and the semilocal search for the defect's structures."]}}